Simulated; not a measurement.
{"fragment": "N2O", "formula": "N2O", "covered_by": "(Cp)*, 3 in the cell, or 1.9 a nm²", "abbreviations": {"Cp": "cyclopentadienyl, C5H5"}, "face": "Ir(111)", "about": "Part of a network of reactions for the thermal atomic layer deposition of Ir on itself. The slab was cut from the crystal at rev-vdW-DF2's lattice (a = 3.859 Å), and is 11.1 Å thick, with its lowest 67% of atoms held. In rev-vdW-DF2's tests of this slab with Cl, CO and an adatom, a finer k-mesh than the energies' moved an energy of adsorption by up to 0.02 eV (1.0%), a wider cell (where the site was the same) by 0.05 eV (2.3%), and more held layers by 0.06 eV (2.9%), where the percentages are of those energies' mean size.", "method": "Plane-wave PAW DFT in our DFT code. rev-vdW-DF2 made the structures and vibrations, from starts that learned potentials proposed, and r²SCAN+rVV10, optB88-vdW and RPBE are single points on those structures. optB88-vdW is close kin to rev-vdW-DF2, so their agreement shows little. RPBE has no dispersion, so it binds large fragments too weakly, to the slab and to each other. A star marks what is adsorbed. Energies are electronic, with no zero-point energy unless they say so. PET-MAD ran with D3 dispersion. The slab is Ir150, with its lowest 100 atoms held, in a cell of 1.61 nm² by 27.5 Å, with a dipole correction. Its k-mesh is 2×2 shifted for structures and 3×3 shifted for energies, which are extrapolated from a Gaussian smearing of 0.2 eV. Each energy had a search for lower electronic states. rev-vdW-DF2's also tested for a magnet, and the other methods have spin only where it found one. In a bond or a structure the slab's atoms are marked (s) and the layer's (l), and z is from the slab's highest atom under the layer alone. Atoms count as bonded within 1.22 times the sum of their covalent radii plus 0.1 Å, and hollows of different stacking aren't told apart. Wavenumbers are with the slab held still, so by the reduced mass the stretch of a bond to one of its atoms is too low, by up to about half where that atom is much the lighter. The layer is held still too, so the stretch of a heavy atom's bond to one of its light atoms can be several times too low. The layer's copies are spectators, and whatever the equation names is added to them. Every structure has that same count, which stay whole on the slab but are arranged anew, and its energy is taken against the layer alone, as its own search arranged it, which needn't be the lowest way. What is added can squeeze the spectators into the rest of a small cell, which can cost more than on a wide face at this coverage. Only a metal atom that is added, bare or in a complex, may bond to spectators, and not if one of its ligands is their like. Any other bond to one counts as another species, and so as another step. Whether such a layer would form, or last at a process's temperature, isn't tested here.", "the_layer_alone_in_rev-vdW-DF2": {"copies_by_their_bonds": {"C to 1 Ir (×5)": 3}}, "known_errors": ["Against 9 binding energies of H, O and small molecules on Ru, Rh and Ir, derived from measurements, the mean absolute error was 0.33 eV (29% of the mean size) in rev-vdW-DF2, 0.49 (43%) in r²SCAN+rVV10, 0.33 (29%) in optB88-vdW and 0.29 (25%) in RPBE. In rev-vdW-DF2, all of them were too strong. RPBE's error is mostly that of NH₃ and two alkanes, which it binds too weakly or not at all. In rev-vdW-DF2, 7 differences between them of over 0.2 eV (0.61 on average) were 25% off, and 100% had the right sign. So rev-vdW-DF2 missed our pass mark (0.2 eV and 25%, with differences under 50% off and 85% right in sign). Trends between faces are barely tested. No measured case had a halogen, a precursor or a large ligand, or was on Mo or a compound.", "That check is of clean faces. Among spectators only two values were checked, water's binding among O on Ru and CO's barrier to burning among O on Rh (with 0.44 of a layer, against the measured 0.5), and the mean absolute error was 0.18 eV (20% of the mean size) in rev-vdW-DF2, 0.33 (37%) in r²SCAN+rVV10, 0.18 (21%) in optB88-vdW and 0.27 (30%) in RPBE. These are too few for a pass.", "A lower arrangement may exist. A fragment that is no step's reactant has seldom had such a start.", "Of 161 random states and tops on covered faces, a search twice as long from another seed found one lower by over 0.1 eV for 29 (18%), by 1.12 eV at most, and only a higher one for 25. It found one for 1 of the 2 that had none.", "In 14 random cases with no spin in the narrower cells, VASP's r²SCAN+rVV10 gave the saddles' heights over their two ends within 0.008 eV of this program's on average (1.0% of their mean size), and 0.04 eV at worst."], "search": "The learned potential PET-MAD relaxed 56 starts, and then 32 changes to the lowest. The starts brought the free molecule down onto the layer or into a hole in it, or took its poses from the clean face, so a lower form may lie behind a barrier. Another learned potential relaxed the lowest again. DFT relaxed 5 of the proposed structures.", "reaction": "N2O(g) → N2O*", "its_energy_eV": {"covered": {"rev-vdW-DF2": -0.84, "r²SCAN+rVV10": -1.04, "optB88-vdW": -0.89, "RPBE": 0.11, "range": "1.15 eV, 160% of their mean size (0.20 eV without RPBE)", "signs": "differ, but only by RPBE's"}, "clean": {"rev-vdW-DF2": -0.56, "r²SCAN+rVV10": -0.74, "optB88-vdW": -0.59, "RPBE": 0.26}}, "rise_from_the_clean_face_eV": {"rev-vdW-DF2": -0.28, "r²SCAN+rVV10": -0.29, "optB88-vdW": -0.31, "RPBE": -0.15, "range": "0.16 eV, 62% of their mean size (0.03 eV without RPBE)", "signs": "agree"}, "entrance": "PET-MAD pressed the molecule through the layer onto the slab and lifted it off in several ways, and DFT relaxed only the highest point of the lowest one or two, with the height of its centre held and springs that keep its bonds from stretching far, which can raise it. A point whose layer then moved by over 0.8 Å is passed over, so the easiest way in may be lower. It lay 2.1 Å from the slab, and at -0.45 eV against the free molecule in rev-vdW-DF2. So no clear barrier over the gas was seen, but the potential may hide one further in. In rev-vdW-DF2 it takes 0.7 eV/Å to hold it there, so it's on a steep slope, and the top lies elsewhere. The layer moved by up to 0.3 Å in that relaxation, so a point further in may lie higher.", "in_rev-vdW-DF2": {"bonded": "N to 1 Ir; O to 1 Ir", "bonded_on_the_clean_face": "N to 1 Ir; O to 1 Ir", "bonds_to_the_slab_Å": {"N1–Ir(s)": [2.01], "O3–Ir(s)": [2.06]}, "own_bonds_Å": {"N1–N2": 1.22, "N2–O3": 1.36}, "bader_charge_e": -0.79, "bader_charges_e": {"N1": -0.34, "N2": 0.12, "O3": -0.57}, "work_function_eV": {"the_layer_alone": 4.1, "with_it": 4.4}, "wavenumbers_cm-1": "111 141 178 342 415 422 633 729 1497", "to_the_nearest_spectators_Å": ["O3–H(l) 2.45", "N1–H(l) 2.57", "O3–H(l) 3.68"], "structure_Å": "N1 0.00 0.00 1.90; N2 -0.52 0.91 2.52; O3 -1.10 1.99 1.92; Ir(s) 0.17 -0.23 -0.09; Ir(s) -1.17 2.11 -0.14; H(l) -3.12 3.31 2.36; H(l) 0.24 -2.52 2.36; H(l) -1.86 5.56 2.42"}, "notes": ["Some of the clean face's values are from a cell of another width."], "run_times": ["a search for a fragment's layers with the learned potential PET-MAD (230 atoms): 4,885 s on 16 vCPUs (AMD EPYC).", "anneals by molecular dynamics, and relaxations with a learned potential, and not DFT (180 atoms): 146 s on one shared H100.", "relaxations with a learned potential, and not DFT, 2 runs (180 to 183 atoms): 1 to 2 s each on one shared H100.", "rev-vdW-DF2 relaxation of a slab in our DFT code, 10 runs (180 to 183 atoms): 182 to 998 s each on 16 vCPUs (AMD EPYC, Intel Xeon).", "a run of our DFT code that needed more memory, 5 runs (180 to 183 atoms): 248 to 474 s each on 16 vCPUs (AMD EPYC, Intel Xeon).", "rev-vdW-DF2 single point on a slab in our DFT code, with a search for lower electronic states, 5 runs (180 to 183 atoms): 884 to 2,569 s each on 32 vCPUs (AMD EPYC, Intel Xeon).", "a search for a fragment's poses with the learned potential PET-MAD (153 atoms): 1,184 s on 16 vCPUs (AMD EPYC).", "a search for a fragment's poses among spectators with the learned potential PET-MAD (183 atoms): 1,686 s on 16 vCPUs (AMD EPYC).", "r²SCAN+rVV10 single point on a slab in our DFT code, with a search for lower electronic states, 4 runs (180 to 183 atoms): 619 to 1,252 s each on 16 vCPUs (AMD EPYC, Intel Xeon).", "optB88-vdW single point on a slab in our DFT code, with a search for lower electronic states, 4 runs (180 to 183 atoms): 254 to 450 s each on 16 vCPUs (AMD EPYC, Intel Xeon).", "RPBE single point on a slab in our DFT code, with a search for lower electronic states, 4 runs (180 to 183 atoms): 245 to 559 s each on 16 vCPUs (AMD EPYC, Intel Xeon).", "rev-vdW-DF2 single point on a slab in our DFT code, with a search for lower electronic states, 2 runs (180 atoms): 114 to 213 s each on 16 vCPUs (AMD EPYC, Intel Xeon).", "rev-vdW-DF2 force constants of an adsorbate by finite differences in our DFT code (183 atoms): 1,065 s on 16 vCPUs (AMD EPYC).", "rev-vdW-DF2 relaxation with a molecule's height held in our DFT code, with the learned potential PET-MAD choosing the steps, 2 runs (183 atoms): 264 to 1,069 s each on 16 vCPUs (AMD EPYC, Intel Xeon)."]}